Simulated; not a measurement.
{"formula": "Rb2Mg3HgF12", "space_group": "R-3m", "property": "Bader charges", "method": {"name": "r²SCAN, with Bader's analysis of the density", "program": "our DFT code", "known_error": "In our tests on over 100 crystals, our DFT code's and VASP's mean charges of an element differed by 0.01 e in the median, and by about 0.3 e at most, in perchlorates, where our DFT code's match a calculation with all the electrons."}, "notes": ["Sites are numbered by element in the order of the structure's list, and are given only where an element's atoms differ by 0.05 e or more.", "A Bader charge is not an oxidation state: in a salt it's usually smaller, and in an alloy it also counts how the atoms share the space.", "Our own script averages the atoms' charges, and gives any maximum of the density on a bond between two like atoms of a non-metal or metalloid to those atoms.", "The values leave out spin–orbit coupling.", "The remaining notes are on the crystal's structure and ground state.", "r²SCAN can choose the wrong magnetic order, or give one to a crystal that really has none."], "values": {"mean_charges_e": {"Rb": 0.94, "Mg": 1.79, "Hg": 1.78, "F": -0.75}, "charges_of_unlike_sites_e": {"F1": -0.87, "F2": -0.63}, "mean_basin_volumes_Å3": {"Rb": 29.1, "Mg": 4.4, "Hg": 14.4, "F": 15.8}}, "structure": {"cell": {"a": 7.281, "c": 18.378}, "sites": [["Rb", "6c", 0, 0, 0.4007], ["Mg", "9d", 0.5, 0, 0.5], ["Hg", "3a", 0, 0, 0], ["F", "18h", 0.1293, 0.8707, 0.1806], ["F", "18h", 0.1445, 0.8555, 0.9443]], "relaxed_in": "r²SCAN", "starting_structure": "a calculated one from the Alexandria database"}, "ground_state": {"method": "r²SCAN", "program": "our DFT code", "energy_above_hull_meV_per_atom": 62, "magnetic_order": "ferromagnetic"}, "notes_on_the_results": {"notes": ["The basins leave out 2% of the cell, where the density is under 0.001 electrons per bohr³.", "The remaining notes are on the crystal's structure and ground state.", "The spins lie 7.3 Å or more apart and hardly couple, so they would be paramagnetic at all but the lowest temperatures.", "At its size, the gap in r²SCAN is typically 20 to 40% too narrow, by our tests, and can be under half the real one."]}, "run_times": {"this_property": ["Our DFT code, r²SCAN single point with Bader charges (18 atoms, 150 k-points, spin-polarised): 9 s on 16 vCPUs (AMD EPYC)."]}}